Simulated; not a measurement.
{"property": "adsorption energy", "adsorbate": "F2", "adsorbate_name": "fluorine", "adsorbate_formula": "F2", "surface": "bare amorphous InGaZnO₄", "series": ["Adsorption of fluorinating gases on bare amorphous InGaZnO₄, changing the gas"], "definition": "The energy of the slab with one adsorbate, less those of the relaxed clean slab and the free adsorbate, so that a negative one means binding. It has no zero-point, thermal or spin–orbit term.", "method": "Plane-wave PAW DFT, with a dipole correction and Gaussian smearing of 0.01 eV, extrapolated to none. r²SCAN+rVV10 relaxed the slabs at a cutoff of 570 eV with the Γ point. rev-vdW-DF2, RPBE-D3, HSE06-D3 and ωB97M-V are self-consistent single points on those structures, at 510 eV (570 for ωB97M-V). D3 is the dftd3 library's, with zero damping for RPBE and Becke–Johnson damping for HSE06. The free adsorbate is in a box, at Γ. The DFT code's cutoffs are the middle of a smooth edge, and its single points have its search for lower electronic states. The slab's runs have no spin, and that with the adsorbate was tested for a magnetic state.", "slab": "The slab was cut from a glass that the learned potential PET-MAD-S 1.6 quenched from the melt, and that r²SCAN+rVV10 relaxed to zero stress. Its lower part is held, and carries three split water molecules. That potential placed the water, and annealed the slab, and r²SCAN+rVV10 then chose among several forms. Its cell has 51 O, 12 Zn, 12 In, 12 Ga and 6 H, and one adsorbate on one side, which is 0.86 per nm².", "search": "The learned potential PET-MAD with D3 proposed poses from 80 starts and 24 further moves, and a second search proposed other sites for a product. DFT took a few steps in 13 trials, and went on to relax 9. The search was for the whole molecule, and didn't look for its reactions, whose products may lie much lower. Starts were put in contact, so a barrier may lie between the gas and a structure here.", "known_errors": "Against 25 measured energies of small molecules on bare MgO, TiO₂ and ZnO, r²SCAN+rVV10 passed our check. It missed them by 0.12 eV on average (20% of their mean), always binding too strongly, and changes between like cases by 0.08 eV (23%). The other methods' errors in the energies were 9% in rev-vdW-DF2, 17% in RPBE-D3, 24% in HSE06-D3 and 19% in ωB97M-V. None of those adsorbates had F, so this case counts as unchecked. In 76 adsorptions of molecules on silicon and, less often, its oxide and nitride, mostly weak ones, the mean differences from our values corrected to CCSD(T) were 8% (0.05 eV) for r²SCAN+rVV10, 10% for rev-vdW-DF2, 12% for ωB97M-V, 15% for RPBE-D3 and 17% for HSE06-D3. In 70 random cases, two searches that were at least as thorough as this one differed by over 0.05 eV in five (by up to 1.2 eV, or about 50%), and in a sixth only one of them found a minimum with the molecule whole. So a lower structure is missed in a few per cent or more. In 25 cases, 1.3 to 2 times the area moved the energy by 0.02 eV on average (1%), and 0.19 at most. In 27 cases on nine crystalline faces, a slab half as thick again moved it by 0.01 eV on average (1%) and 0.08 at most, but on rutile TiO₂(110) the thickness moved it by up to 0.3 eV (12%). ", "notes": ["This is one patch of 1.2 nm² of one glass, whose sites differ from each other and from other patches'."], "adsorption_energy_eV": {"r²SCAN+rVV10": -0.21, "rev-vdW-DF2": -0.14, "RPBE-D3": -0.05, "HSE06-D3": -0.05, "ωB97M-V": -0.11}, "agreement": "The 5 functionals agree on the sign. They span 0.16 eV, or 76% of r²SCAN+rVV10's value.", "lower_product_from_another_start": {"about": "So in r²SCAN+rVV10 the whole adsorbate is at best metastable. The barrier to this wasn't calculated and may be high, and other products may lie lower.", "binding": "It is split into F (bonded to the surface's Ga and Zn) and F (bonded to the surface's Zn). Within the adsorbate 1 F–F bond opened. Within the slab 1 In–O, 2 Zn–O and 1 Ga–O bonds opened and 1 In–O, 1 O–O and 1 Zn–O bonds formed.", "energy_from_the_same_zero_eV": {"r²SCAN+rVV10": -4.46, "rev-vdW-DF2": -4.05, "RPBE-D3": -3.89, "HSE06-D3": -4.22, "ωB97M-V": -4.48}}, "in_r²SCAN+rVV10": {"geometry": {"about": "A bond here is a distance within 0.4 Å of the sum of two covalent radii, or 0.3 Å with H.", "binding": "No atom of it is within bonding distance of the surface, and it has no ordinary hydrogen bond.", "pair_that_comes_nearest_to_a_bond_ang": {"adsorbate F to surface Ga": 2.54}, "height_of_its_lowest_F_over_the_outermost_O_ang": 0.21, "its_most_changed_bonds_free_and_adsorbed_ang": {"F–F": [[1.397, 1.413]]}, "largest_move_in_the_slab_but_for_H_ang": {"Ga": 0.02}, "shortest_distance_to_its_periodic_images_ang": 9.6}, "parts_of_the_energy_eV": {"straining_the_slab": 0.0, "straining_the_adsorbate": 0.0, "joining_the_two_in_those_shapes": -0.21}, "rVV10's_term_within_the_whole_eV": -0.1, "bader_charges_e": {"net_on_the_adsorbate's_atoms": -0.04}, "dipole_of_the_free_adsorbate_debye": 0.0, "shift_of_the_vacuum_level_on_adsorption_eV": -0.04, "vibrations": {"about": "Harmonic and unscaled. The slab is fixed. Modes against the surface are rough, and those under 100 cm⁻¹ aren't listed.", "free_per_cm": [1048], "adsorbed_per_cm": [922, 151, 100], "change_of_zero_point_energy_on_adsorption_eV": 0.02}, "other_relaxed_structures": [{"binding": "No atom of it is within bonding distance of the surface, and it has no ordinary hydrogen bond.", "energy_from_the_same_zero_eV": -0.17}], "structure": {"about": "In Å, from the slab's nearest atom, with z along the outward normal.", "cell_ang": [[10.829, 0.0, 0.0], [0.318, 10.751, 0.0], [0.0, 0.0, 28.0]], "adsorbate": ["F -0.40 -0.03 2.51", "F -1.02 -1.20 3.00"], "nearest_atoms_of_the_slab": ["Ga 0.00 0.00 0.00", "O 0.58 1.58 0.78", "O -1.74 -0.48 -0.14", "O 1.11 -1.45 0.32", "O 3.03 0.47 2.30", "Ga 2.48 1.67 1.11", "O -1.14 -3.50 0.18", "Zn 0.73 -3.27 0.37", "Ga 0.32 3.44 1.04", "O -4.37 -0.05 1.39"]}}, "orbital_levels_from_the_vacuum_eV": {"about": "A thin slab's edges differ from a thick crystal's, and may be those of either face. An empty level within 1.2 eV of the vacuum is left out.", "r²SCAN+rVV10": {"clean_slab_over_the_whole_zone": {"highest_filled": -7.22, "lowest_empty": -5.28}, "free_adsorbate": {"highest_filled": -9.88, "lowest_empty": -5.14}, "with_the_adsorbate_on_the_mesh": {"highest_filled": -7.23, "lowest_empty": -5.78, "shares_of_those_on_the_adsorbate": [0.0, 0.96]}}, "HSE06": {"clean_slab_over_the_whole_zone": {"highest_filled": -8.01, "lowest_empty": -4.99}, "free_adsorbate": {"highest_filled": -11.32, "lowest_empty": -4.13}, "with_the_adsorbate_on_the_mesh": {"highest_filled": -7.98, "lowest_empty": -4.93, "shares_of_those_on_the_adsorbate": [0.0, 0.14]}}}, "runs_below": "They are those on the slab with its adsorbate, and any that ran out of memory. The references' had like inputs, and are left out with their warnings. The first steps were stopped after six on purpose, which the DFT code can call a failure.", "run_times": ["search for poses with the learned potential PET-MAD-S 1.6.0 and D3 (95 atoms): 712 s on 16 vCPUs (AMD EPYC).", "r²SCAN+rVV10 first steps from several poses in the DFT code, 4 runs (95 atoms): 149 to 504 s each on 8 vCPUs (AMD EPYC).", "r²SCAN+rVV10 relaxation, 8 runs (95 atoms): 53 to 294 s each on 8 vCPUs (AMD EPYC, Intel Xeon).", "relaxations with a learned potential, and not DFT (95 atoms): 21 s on one shared H100.", "r²SCAN+rVV10 forces at displaced structures, for vibrations, in the DFT code (95 atoms): 755 s on 8 vCPUs (Intel Xeon).", "r²SCAN+rVV10 single point, 3 runs (95 atoms): 125 to 237 s each on 8 vCPUs (AMD EPYC).", "rev-vdW-DF2 and RPBE single points, 2 runs (95 atoms): 48 to 76 s each on 8 vCPUs (Intel Xeon).", "HSE06 single point, 2 runs (95 atoms): 283 to 348 s each on 8 vCPUs (AMD EPYC).", "ωB97M-V single point, 2 runs (95 atoms): 762 to 1,795 s each on 8 vCPUs (AMD EPYC, Intel Xeon)."]}